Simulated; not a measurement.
{"layers_of": "MoO2", "formula": "MoO2", "series": "Only the coverage changes.", "face": "Mo(321)", "about": "Part of a network of reactions for the thermal atomic layer deposition of Mo on itself. The slab was cut from the crystal at rev-vdW-DF2's lattice (a = 3.149 Å), and is 8.2 Å thick, with its lowest 45% of atoms held. It has narrow (110) terraces, between close-packed steps. In rev-vdW-DF2's tests of this slab with Cl, CO and an adatom, a finer k-mesh than the energies' moved an energy of adsorption by up to 0.02 eV (0.9%), a wider cell (where the site was the same) by 0.010 eV (0.5%), and more held layers by 0.007 eV (0.4%), where the percentages are of those energies' mean size.", "method": "Plane-wave PAW DFT in our DFT code. rev-vdW-DF2 made the structures and vibrations, from starts that learned potentials proposed, and r²SCAN+rVV10, optB88-vdW and RPBE are single points on those structures. optB88-vdW is close kin to rev-vdW-DF2, so their agreement shows little. RPBE has no dispersion, so it binds large fragments too weakly, to the slab and to each other. A star marks what is adsorbed. Energies are electronic, with no zero-point energy unless they say so. PET-MAD ran with D3 dispersion. The slab is Mo66, with its lowest 30 atoms held, in a cell of 1.11 nm² by 27.5 Å, with a dipole correction. Its k-mesh is 2×2 shifted for structures and 3×3 for energies, which are extrapolated from a Gaussian smearing of 0.2 eV. Each energy had a search for lower electronic states. rev-vdW-DF2's also tested for a magnet, and the other methods have spin only where it found one. Each layer is the lowest that was found with every copy whole and touching the slab, and with no atom of the slab over about 1.8 Å from its site. It has to repeat with the cell, so an order that doesn't fit is missed. Copies may not come within bonding distance, of about 1.25 single bonds, except by metal, Si or B atoms, or as bare P. Nothing here tests a layer against breaking up, or against a compound of the film.", "known_errors": ["Against 9 binding energies of H, O and small molecules on Ru, Rh and Ir, derived from measurements, the mean absolute error was 0.33 eV (29% of the mean size) in rev-vdW-DF2, 0.49 (43%) in r²SCAN+rVV10, 0.33 (29%) in optB88-vdW and 0.29 (25%) in RPBE. In rev-vdW-DF2, all of them were too strong. RPBE's error is mostly that of NH₃ and two alkanes, which it binds too weakly or not at all. In rev-vdW-DF2, 7 differences between them of over 0.2 eV (0.61 on average) were 25% off, and 100% had the right sign. So rev-vdW-DF2 missed our pass mark (0.2 eV and 25%, with differences under 50% off and 85% right in sign). Trends between faces are barely tested. No measured case had a halogen, a precursor or a large ligand, or was on Mo or a compound.", "Against the 7 densest layers seen in vacuum on Ru and Rh, the mean absolute error was 0.10 of a layer (17% of the mean size) in rev-vdW-DF2, 0.14 (23%) in r²SCAN+rVV10, 0.10 (17%) in optB88-vdW and 0.08 (14%) in RPBE. Ours end where one more molecule binds by under 30 kT, partly at assumed temperatures, and Cl's and Br's were 56% and 31% too dense in rev-vdW-DF2, though slow sticking may limit the measured ones. Against 2 measured falls of binding with coverage on Ru, the mean absolute error was 0.18 eV (41% of the mean size) in rev-vdW-DF2, 0.15 (34%) in r²SCAN+rVV10, 0.18 (40%) in optB88-vdW and 0.07 (16%) in RPBE. So rev-vdW-DF2 met our pass mark (20% in the layers, and 0.2 eV and 50% in the falls). No measured case was of a large ligand, or on Mo or a compound.", "For 42 random fragments and faces, a search twice as long from another seed differed by 0.010 eV a copy on average over 216 counts (4% of their mean change with coverage), and 0.24 at worst, where no atom of the slab had moved by over 0.8 Å. Where one had, it was 0.037 eV a copy on average over 69 counts (11% of their mean change with coverage), and 0.23 at worst.", "In 54 random cases with no spin in the narrower cells, VASP's r²SCAN+rVV10 gave the changes in a copy's mean energy with coverage within 0.011 eV of this program's on average (2.4% of their mean size), and 0.05 eV at worst."], "search": "At each count the learned potential PET-MAD began 80 to 96 relaxations, of ordered and random arrangements and of changes to the lowest. Another learned potential also ranked the lowest, with short anneals. DFT relaxed up to 7 of each count, and a lower one may exist.", "reaction": "MoO2(g) → MoO2*", "how_to_read": "A further copy's energy is the mean for those added since the row before. Structures have z from the clean slab's highest atom. Only the last listed copy vibrates, with everything else still, and it needn't be a typical one.", "clean_face_in_rev-vdW-DF2": {"sides_Å": [[9.96, 0.0], [-1.99, 11.18]], "repeats_of_its_smallest_cell": 6, "work_function_eV": 4.45, "highest_atoms_Å": "Mo 5.02 -0.02 -2.32; Mo 5.02 9.29 -2.31; Mo 3.02 1.84 -2.32; Mo 7.01 7.43 -2.32; Mo -0.96 5.56 -2.31; Mo 1.03 3.70 -2.32; Mo 6.00 2.38 -1.45; Mo 7.99 0.52 -1.45; Mo 4.01 4.24 -1.45; Mo 7.99 9.83 -1.45; Mo 0.03 7.97 -1.45; Mo 2.02 6.10 -1.45; Mo 0.97 10.40 -0.74; Mo 2.96 8.54 -0.74; Mo 0.97 1.08 -0.74; Mo 4.95 6.67 -0.74; Mo 6.94 4.81 -0.74; Mo 8.93 2.95 -0.74; Mo 3.97 10.88 0.00; Mo 5.96 9.02 0.00; Mo 3.96 1.57 0.00; Mo 7.95 7.16 0.00; Mo -0.02 5.30 0.00; Mo 1.97 3.43 0.00"}, "layers": [{"copies": 1, "per_nm²": 0.9, "each_further_copy_eV": {"rev-vdW-DF2": -7.7, "r²SCAN+rVV10": -8.03, "optB88-vdW": -7.57, "RPBE": -6.19, "range": "1.84 eV, 25% of their mean size (0.46 eV without RPBE)", "signs": "agree"}, "in_rev-vdW-DF2": {"copies_by_their_bonds": {"Mo to 6 Mo; O to 2 Mo; O to 3 Mo": 1}, "bonds_to_the_slab_Å": {"Mo–Mo": "2.42 to 3.06", "O–Mo": "2.04 to 2.48"}, "mean_bader_charge_e": -1.56, "work_function_eV": 4.48, "largest_move_of_a_slab_atom_Å": 0.12, "the_last_copy's_wavenumbers_cm-1": "123 135 210 323 334 356 401 492 537", "structure_Å": "Mo 2.80 6.03 0.76; O 4.07 7.60 0.86; O 1.40 4.80 1.46"}}, {"copies": 3, "per_nm²": 2.7, "each_further_copy_eV": {"rev-vdW-DF2": -7.98, "r²SCAN+rVV10": -8.35, "optB88-vdW": -7.85, "RPBE": -6.44, "range": "1.91 eV, 25% of their mean size (0.50 eV without RPBE)", "signs": "agree"}, "mean_of_all_copies_eV": {"rev-vdW-DF2": -7.88, "r²SCAN+rVV10": -8.25, "optB88-vdW": -7.75, "RPBE": -6.36}, "in_rev-vdW-DF2": {"copies_by_their_bonds": {"Mo to 6 Mo; O to 2 Mo; O to 3 Mo": 3}, "bonds_to_the_slab_Å": {"Mo–Mo": "2.43 to 3.12", "O–Mo": "2.06 to 2.29"}, "to_the_nearest_other_copy_Å": "3.40", "mean_bader_charge_e": -1.57, "work_function_eV": 4.51, "largest_move_of_a_slab_atom_Å": 0.24, "the_last_copy's_wavenumbers_cm-1": "126 140 212 325 340 359 407 478 549", "structure_Å": "Mo 8.72 0.51 0.79; O 10.12 2.02 0.88; O 7.35 -0.73 1.50; Mo 4.74 4.24 0.79; O 6.14 5.75 0.88; O 3.37 3.00 1.50; Mo 0.76 7.96 0.79; O 2.16 9.48 0.88; O -0.61 6.72 1.50"}}, {"copies": 4, "per_nm²": 3.6, "each_further_copy_eV": {"rev-vdW-DF2": -7.46, "r²SCAN+rVV10": -7.82, "optB88-vdW": -7.28, "RPBE": -5.79, "range": "2.03 eV, 29% of their mean size (0.54 eV without RPBE)", "signs": "agree"}, "mean_of_all_copies_eV": {"rev-vdW-DF2": -7.78, "r²SCAN+rVV10": -8.14, "optB88-vdW": -7.64, "RPBE": -6.22}, "in_rev-vdW-DF2": {"copies_by_their_bonds": {"Mo to 6 Mo; O to 2 Mo; O to 3 Mo": 4}, "bonds_to_the_slab_Å": {"Mo–Mo": "2.48 to 3.25", "O–Mo": "2.03 to 2.44"}, "to_the_nearest_other_copy_Å": "2.75", "contacts_of_bonding_length_between_copies": {"Mo–Mo": 2}, "mean_bader_charge_e": -1.46, "work_function_eV": 4.63, "largest_move_of_a_slab_atom_Å": 0.29, "the_last_copy's_wavenumbers_cm-1": "133 140 188 308 322 376 417 488 548", "structure_Å": "Mo 8.73 0.45 0.87; O 10.14 1.95 0.89; O 7.41 -0.86 1.58; Mo 2.76 6.04 0.87; O 4.16 7.54 0.89; O 1.44 4.73 1.58; Mo 6.80 2.42 0.90; O 8.13 3.99 0.93; O 5.32 1.31 1.61; Mo 0.83 8.01 0.90; O 2.16 9.57 0.93; O -0.65 6.90 1.61"}}, {"copies": 5, "per_nm²": 4.5, "each_further_copy_eV": {"rev-vdW-DF2": -7.06, "r²SCAN+rVV10": -7.28, "optB88-vdW": -6.85, "RPBE": -5.22, "range": "2.06 eV, 31% of their mean size (0.43 eV without RPBE)", "signs": "agree"}, "mean_of_all_copies_eV": {"rev-vdW-DF2": -7.63, "r²SCAN+rVV10": -7.97, "optB88-vdW": -7.48, "RPBE": -6.02}, "in_rev-vdW-DF2": {"copies_by_their_bonds": {"Mo to 6 Mo; O to 2 Mo; O to 3 Mo": 3, "Mo to 6 Mo; O to 2 Mo (×2)": 2}, "bonds_to_the_slab_Å": {"Mo–Mo": "2.48 to 3.35", "O–Mo": "2.00 to 2.28"}, "to_the_nearest_other_copy_Å": "2.76 to 2.82", "contacts_of_bonding_length_between_copies": {"Mo–Mo": 4}, "mean_bader_charge_e": -1.41, "work_function_eV": 4.92, "largest_move_of_a_slab_atom_Å": 0.32, "the_last_copy_is_bonded": "Mo to 6 Mo; O to 2 Mo (×2)", "the_last_copy's_wavenumbers_cm-1": "135 147 194 322 324 405 429 537 580", "structure_Å": "Mo 4.89 4.22 0.88; O 6.29 5.75 0.88; O 3.56 2.93 1.58; Mo -1.37 9.85 0.96; O -0.01 11.32 0.98; O -2.70 8.54 1.68; Mo 0.73 8.01 0.98; O 2.14 9.54 0.94; O -0.58 6.71 1.64; Mo 2.84 6.15 0.93; O 4.23 7.70 0.91; O 1.49 4.88 1.61; Mo 8.54 0.54 0.90; O 9.83 2.02 0.99; O 7.14 -0.61 1.66"}}, {"copies": 6, "per_nm²": 5.4, "each_further_copy_eV": {"rev-vdW-DF2": -6.88, "r²SCAN+rVV10": -7.19, "optB88-vdW": -6.7, "RPBE": -5.02, "range": "2.17 eV, 34% of their mean size (0.49 eV without RPBE)", "signs": "agree"}, "mean_of_all_copies_eV": {"rev-vdW-DF2": -7.51, "r²SCAN+rVV10": -7.84, "optB88-vdW": -7.35, "RPBE": -5.85}, "in_rev-vdW-DF2": {"copies_by_their_bonds": {"Mo to 6 Mo; O to 2 Mo; O to 3 Mo": 6}, "bonds_to_the_slab_Å": {"Mo–Mo": "2.56 to 3.33", "O–Mo": "2.03 to 2.42"}, "to_the_nearest_other_copy_Å": "2.72 to 2.73", "contacts_of_bonding_length_between_copies": {"Mo–Mo": 6}, "mean_bader_charge_e": -1.39, "work_function_eV": 5.13, "largest_move_of_a_slab_atom_Å": 0.31, "the_last_copy's_wavenumbers_cm-1": "151 164 185 337 403 416 429 511 578", "structure_Å": "Mo 4.74 4.30 0.97; O 6.15 5.80 0.93; O 3.38 3.05 1.69; Mo -1.24 9.89 0.98; O 0.18 11.39 0.93; O -2.59 8.64 1.69; Mo 0.76 8.02 0.98; O 2.17 9.53 0.93; O -0.60 6.77 1.69; Mo 2.75 6.16 0.98; O 4.16 7.67 0.93; O 1.39 4.91 1.69; Mo 8.72 0.57 0.98; O 10.13 2.08 0.93; O 7.37 -0.68 1.69; Mo 6.73 2.44 0.98; O 8.14 3.94 0.93; O 5.37 1.18 1.69"}}, {"copies": 7, "per_nm²": 6.3, "each_further_copy_eV": {"rev-vdW-DF2": -4.23, "r²SCAN+rVV10": -4.51, "optB88-vdW": -4.21, "RPBE": -2.7, "range": "1.81 eV, 46% of their mean size (0.30 eV without RPBE)", "signs": "agree"}, "mean_of_all_copies_eV": {"rev-vdW-DF2": -7.04, "r²SCAN+rVV10": -7.36, "optB88-vdW": -6.9, "RPBE": -5.4}, "in_rev-vdW-DF2": {"copies_by_their_bonds": {"Mo to 6 Mo; O to 2 Mo; O to 3 Mo": 4, "Mo to 3 Mo": 1, "Mo to 5 Mo; O to 2 Mo (×2)": 1, "Mo to 6 Mo; O to 2 Mo (×2)": 1}, "bonds_to_the_slab_Å": {"Mo–Mo": "2.57 to 3.37", "O–Mo": "2.02 to 2.52"}, "to_the_nearest_other_copy_Å": "2.01 to 2.70", "contacts_of_bonding_length_between_copies": {"Mo–Mo": 8, "Mo–O": 5}, "mean_bader_charge_e": -1.11, "work_function_eV": 5.26, "largest_move_of_a_slab_atom_Å": 0.31, "the_last_copy_is_bonded": "Mo to 6 Mo; O to 2 Mo; O to 3 Mo", "the_last_copy's_wavenumbers_cm-1": "150 168 190 360 408 428 439 511 576", "structure_Å": "Mo 9.50 3.62 2.30; O 9.17 4.46 3.71; O 8.21 1.99 2.42; Mo 8.79 0.59 1.04; O 10.30 2.14 0.96; O 7.41 -0.69 1.66; Mo 4.75 4.22 1.00; O 6.09 5.76 0.95; O 3.35 2.98 1.69; Mo 6.59 2.42 1.12; O 8.00 3.93 1.00; O 5.29 1.08 1.71; Mo 2.69 6.13 1.01; O 4.06 7.57 0.96; O 1.29 4.76 1.77; Mo 0.76 8.02 0.97; O 2.15 9.50 0.94; O -0.60 6.78 1.68; Mo -1.23 9.93 0.98; O 0.22 11.42 0.90; O -2.56 8.64 1.67"}}, {"copies": 9, "per_nm²": 8.1, "each_further_copy_eV": {"rev-vdW-DF2": -5.3, "r²SCAN+rVV10": -5.6, "optB88-vdW": -5.34, "RPBE": -4.02, "range": "1.58 eV, 31% of their mean size (0.30 eV without RPBE)", "signs": "agree"}, "mean_of_all_copies_eV": {"rev-vdW-DF2": -6.65, "r²SCAN+rVV10": -6.97, "optB88-vdW": -6.55, "RPBE": -5.09}, "in_rev-vdW-DF2": {"copies_by_their_bonds": {"Mo to 6 Mo; O to 2 Mo; O to 3 Mo": 3, "Mo to 2 Mo": 2, "Mo to 6 Mo; O to 2 Mo": 1, "Mo to 4 Mo": 1, "Mo to 6 Mo; O to 2 Mo (×2)": 1, "Mo to 5 Mo; O to 2 Mo; O to 3 Mo": 1}, "bonds_to_the_slab_Å": {"Mo–Mo": "2.65 to 3.46", "O–Mo": "2.00 to 2.52"}, "to_the_nearest_other_copy_Å": "1.88 to 2.07", "contacts_of_bonding_length_between_copies": {"Mo–Mo": 12, "Mo–O": 15}, "mean_bader_charge_e": -0.75, "work_function_eV": 6.04, "largest_move_of_a_slab_atom_Å": 0.31, "the_last_copy_is_bonded": "Mo to 2 Mo", "the_last_copy's_wavenumbers_cm-1": "127 144 161 207 248 376 460 488 1010", "structure_Å": "Mo 2.77 6.07 1.17; O 3.90 5.23 2.52; O 1.06 4.55 1.74; Mo 3.99 8.50 2.07; O 4.92 7.91 3.33; O 2.27 7.51 2.47; Mo 9.73 3.26 2.76; O 9.76 3.73 4.36; O 8.17 1.93 2.54; Mo 4.74 4.24 1.15; O 6.12 5.71 0.97; O 3.00 2.68 1.77; Mo 8.69 0.53 1.10; O 10.13 2.05 0.88; O 7.20 -0.94 1.72; Mo 6.70 2.41 1.19; O 8.26 3.99 0.96; O 5.32 1.11 1.69; Mo -1.16 9.86 1.02; O 0.26 11.46 0.94; O -2.53 8.59 1.66; Mo 0.84 8.00 1.08; O -0.56 6.75 1.67; O 2.36 9.60 0.93; Mo 1.57 1.47 2.75; O 0.23 -0.02 2.48; O 2.07 1.41 4.34"}}, {"copies": 10, "per_nm²": 9.0, "each_further_copy_eV": {"rev-vdW-DF2": -4.39, "r²SCAN+rVV10": -4.78, "optB88-vdW": -4.38, "RPBE": -2.32, "range": "2.46 eV, 62% of their mean size (0.40 eV without RPBE)", "signs": "agree"}, "mean_of_all_copies_eV": {"rev-vdW-DF2": -6.43, "r²SCAN+rVV10": -6.75, "optB88-vdW": -6.34, "RPBE": -4.82}, "in_rev-vdW-DF2": {"copies_by_their_bonds": {"Mo to 5 Mo; O to 2 Mo; O to 3 Mo": 2, "Mo to 6 Mo; O to 2 Mo; O to 3 Mo": 2, "Mo to 2 Mo": 2, "Mo to 6 Mo; O to 2 Mo": 1, "Mo to 4 Mo": 1, "Mo to 3 Mo": 1, "Mo to 6 Mo; O to 2 Mo (×2)": 1}, "bonds_to_the_slab_Å": {"Mo–Mo": "2.66 to 3.45", "O–Mo": "2.02 to 2.54"}, "to_the_nearest_other_copy_Å": "1.92 to 2.06", "contacts_of_bonding_length_between_copies": {"Mo–Mo": 15, "Mo–O": 22}, "mean_bader_charge_e": -0.63, "work_function_eV": 5.78, "largest_move_of_a_slab_atom_Å": 0.28, "the_last_copy_is_bonded": "Mo to 2 Mo", "the_last_copy's_wavenumbers_cm-1": "121 153 205 216 279 406 427 455 1024", "structure_Å": "Mo 2.80 6.11 1.17; O 3.84 5.33 2.57; O 1.03 4.47 1.70; Mo 3.90 8.55 2.07; O 4.72 8.09 3.45; O 2.20 7.52 2.49; Mo 9.72 3.19 2.64; O 8.84 4.53 3.65; O 8.24 1.87 2.57; Mo 4.70 4.23 1.24; O 6.13 5.75 1.02; O 3.11 2.71 1.80; Mo 8.68 0.49 1.12; O 10.18 1.97 0.97; O 7.20 -0.93 1.72; Mo 6.74 2.42 1.22; O 8.39 4.00 0.98; O 5.37 1.09 1.69; Mo -1.14 9.83 1.03; O 0.30 11.45 0.91; O -2.54 8.59 1.67; Mo 0.78 7.96 1.12; O -0.69 6.61 1.77; O 2.25 9.53 0.93; Mo 1.49 1.55 2.65; O 0.31 -0.04 2.51; O 0.97 2.52 4.10; Mo 7.54 5.50 2.65; O 6.28 3.89 2.59; O 6.95 6.60 3.75"}}, {"copies": 12, "per_nm²": 10.8, "each_further_copy_eV": {"rev-vdW-DF2": -1.53, "r²SCAN+rVV10": -1.47, "optB88-vdW": -1.71, "RPBE": 0.24, "range": "1.95 eV, 158% of their mean size (0.24 eV without RPBE)", "signs": "differ, but only by RPBE's"}, "mean_of_all_copies_eV": {"rev-vdW-DF2": -5.61, "r²SCAN+rVV10": -5.87, "optB88-vdW": -5.57, "RPBE": -3.97}, "in_rev-vdW-DF2": {"copies_by_their_bonds": {"Mo to 5 Mo; O to 3 Mo": 3, "Mo to 1 Mo; O to 2 Mo": 3, "Mo to 2 Mo; O to 1 Mo; O to 2 Mo": 3, "Mo to 2 Mo": 3}, "bonds_to_the_slab_Å": {"Mo–Mo": "2.65 to 3.42", "O–Mo": "2.01 to 2.26"}, "to_the_nearest_other_copy_Å": "1.80 to 1.92", "contacts_of_bonding_length_between_copies": {"Mo–O": 24, "Mo–Mo": 21}, "mean_bader_charge_e": -0.55, "work_function_eV": 5.37, "largest_move_of_a_slab_atom_Å": 0.45, "the_last_copy_is_bonded": "Mo to 2 Mo", "the_last_copy's_wavenumbers_cm-1": "149 174 181 210 227 437 471 585 685", "structure_Å": "Mo 8.46 0.31 1.29; O 6.89 1.27 0.15; O 9.75 -0.31 2.58; Mo 0.49 7.76 1.29; O -1.08 8.72 0.15; O 1.78 7.14 2.58; Mo 4.48 4.04 1.29; O 2.90 5.00 0.15; O 5.76 3.41 2.58; Mo 1.94 4.28 3.22; O 0.73 4.29 1.71; O 3.52 5.18 2.90; Mo 5.92 0.56 3.22; O 4.71 0.57 1.71; O 7.50 1.45 2.90; Mo 7.92 8.00 3.22; O 6.70 8.02 1.71; O 9.49 8.91 2.90; Mo -0.49 10.89 1.72; O -0.74 12.85 1.51; O 0.96 9.78 1.15; Mo 3.49 7.17 1.72; O 3.25 9.12 1.51; O 4.95 6.06 1.15; Mo 7.47 3.44 1.72; O 7.23 5.40 1.51; O 8.93 2.33 1.15; Mo 3.09 1.62 2.62; O 4.42 1.30 4.04; O 2.14 2.68 4.04; Mo 5.08 9.08 2.62; O 6.42 8.75 4.04; O 4.14 10.14 4.04; Mo 9.06 5.35 2.62; O 10.40 5.02 4.04; O 8.11 6.41 4.04"}}], "denser_layers": "With 13 copies DFT's relaxations left no such layer: a copy rose out of contact with the slab (1 start); a copy broke up (1 start). So the last row is where the search ended, and a real layer may saturate before or after it.", "unevenness": "In rev-vdW-DF2 these counts lie above patches of a thinner and a denser layer: 7 (0.71 eV a cell). Either the copies gather into islands, or the cell or the search missed a lower arrangement.", "lower_structures": ["In rev-vdW-DF2, with 10 in the cell, a start in which a copy broke up ended 0.43 eV a cell lower, so that layer is at best metastable.", "In rev-vdW-DF2, with 12 in the cell, a start in which a copy broke up ended 6.75 eV a cell lower, so that layer is at best metastable."], "whether_the_methods_agree_on_further_copies": {"margin_eV": 0.05, "on_each_member's_sign": {"agree": 8, "disagree": 1}, "on_each_pair's_order": {"agree": 35, "disagree": 1}}, "run_times": ["a search for a fragment's layers with the learned potential PET-MAD (120 atoms): 6,431 s on 16 vCPUs (Intel Xeon).", "anneals by molecular dynamics, and relaxations with a learned potential, and not DFT, 10 runs (69 to 105 atoms): 30 to 104 s each on one shared H100.", "relaxations with a learned potential, and not DFT, 10 runs (69 to 105 atoms): 1 to 2 s each on one shared H100.", "rev-vdW-DF2 relaxation of a slab in our DFT code, 38 runs (66 to 105 atoms): 29 to 2,347 s each on 16 vCPUs (AMD EPYC, Intel Xeon).", "rev-vdW-DF2 single point on a slab in our DFT code, with a search for lower electronic states, 11 runs (66 to 102 atoms): 27 to 1,436 s each on 16 vCPUs (AMD EPYC, Intel Xeon).", "r²SCAN+rVV10 single point on a slab in our DFT code, with a search for lower electronic states, 10 runs (66 to 102 atoms): 185 to 864 s each on 16 vCPUs (AMD EPYC, Intel Xeon).", "optB88-vdW single point on a slab in our DFT code, with a search for lower electronic states, 10 runs (66 to 102 atoms): 40 to 211 s each on 16 vCPUs (AMD EPYC, Intel Xeon).", "RPBE single point on a slab in our DFT code, with a search for lower electronic states, 10 runs (66 to 102 atoms): 35 to 126 s each on 16 vCPUs (AMD EPYC, Intel Xeon).", "rev-vdW-DF2 force constants of an adsorbate by finite differences in our DFT code, 9 runs (69 to 102 atoms): 287 to 855 s each on 16 vCPUs (AMD EPYC, Intel Xeon)."]}